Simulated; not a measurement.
{"formula": "Be2CoBr6", "space_group": "C2/c", "property": "magnetic ground state among collinear orders", "method": {"name": "r²SCAN+U+rVV10 (U = 2.3 eV on Co)", "program": "dft", "known_error": "On oxides and halides with a U in our tests, it told rightly whether a magnet has a net moment or is an antiferromagnet in 158 of 184, missed measured ordered moments by 0.3 μB on average, and gave an order to 10 of 11 that really have none. Its competing phases and elements may have used any of our builds. Put on one zero, their energies agreed within 0.13 meV per atom in nine of ten, but about one magnetic run in fifty ended in another state."}, "notes": ["The moments are spins alone, and a site's is that within a sphere whose radius is about 0.4 of its atom's shortest bond.", "A label such as Br1 counts that element's sites, in the structure's order.", "In our tests on five chlorides and bromides, the gap in r²SCAN with a U was up to 1.5 eV too narrow."], "caution": "Some of these results are doubtful; see the notes after them.", "structure": {"cell": {"a": 13.025, "b": 12.972, "c": 6.112, "beta": 113.83}, "sites": [["Be", "8f", 0.2109, 0.079, 0.3187], ["Co", "4e", 0, 0.2984, 0.25], ["Br", "8f", 0.1105, 0.403, 0.5966], ["Br", "8f", 0.1214, 0.21, 0.0983], ["Br", "8f", 0.1605, 0.0675, 0.6174]], "relaxed_in": "r²SCAN+U+rVV10 (U = 2.3 eV on Co)", "starting_structure": "a calculated one from the Alexandria database"}, "values": {"magnetic_order": "antiferromagnetic", "kind_of_order_is_decided_in_this_method": true, "net_moment_μB_per_formula_unit": 0.0, "site_moments_μB": {"Co": [2.61, -2.61], "Br1": [0.03, -0.03], "Br2": [0.03, -0.03]}, "list_of_orders": [{"order": "the ground state's order (spins opposed in all of the Co–Co pairs at 6.06 Å and half at 6.11 Å)", "energy_meV_per_magnetic_atom": -1.6}, {"order": "spins opposed in none of the Co–Co pairs at 6.06 Å and half at 6.11 Å", "energy_meV_per_magnetic_atom": -1.5}, {"order": "spins opposed in half of the Co–Co pairs at 6.06 Å and all at 6.11 Å", "energy_meV_per_magnetic_atom": -1.4}, {"order": "spins opposed in all of the Co–Co pairs at 6.06 Å and 1/4 at 6.11 Å", "energy_meV_per_magnetic_atom": -0.9}, {"order": "parallel spins", "energy_meV_per_magnetic_atom": 0}]}, "ground_state": {"method": "r²SCAN+U+rVV10", "program": "dft", "energy_above_hull_meV_per_atom": 34}, "notes_on_the_results": {"notes": ["By their coarse meshes of k-points, the list's energies can be several meV off.", "The crystal's relaxation moved far from the starting structure.", "Spins are opposed in all of the Co–Co pairs at 6.06 Å and in half at 6.11 Å. The spins form alternating (110) layers, 3.5 to 5.2 Å apart. With its spins parallel, the net moment is 3.00 μB per formula unit, which counts the spin outside the spheres too.", "This is the lowest state found from ten collinear starts. The list's distances and energies, per Co, are from rougher runs with fewer k-points, on the structure relaxed from parallel spins. With the full k-points, and relaxed only where that promised a gain, this state lies 1.6 meV per Co below parallel spins. Relaxing this order promised next to no gain, so its structure is the one to which the parallel start relaxed. The list leaves out further states, from −0.8 up.", "The electrons with a U may settle in several states, and this is the lowest that a search found in this cell."]}}